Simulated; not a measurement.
{"formula": "TlCu6S4", "space_group": "I4/mmm", "property": "Bader charges", "method": {"name": "r²SCAN, with Bader's analysis of the density", "program": "our DFT code", "known_error": "In our tests on over 100 crystals, our DFT code's and VASP's mean charges of an element differed by 0.01 e in the median, and by about 0.3 e at most, in perchlorates, where our DFT code's match a calculation with all the electrons."}, "notes": ["A Bader charge is not an oxidation state: in a salt it's usually smaller, and in an alloy it also counts how the atoms share the space.", "Our own script averages the atoms' charges, and gives any maximum of the density on a bond between two like atoms of a non-metal or metalloid to those atoms.", "Electrons between the atoms, as in an electride, count as an atom's unless the density has a maximum there.", "The values leave out spin–orbit coupling."], "structure": {"cell": {"a": 3.893, "c": 24.2}, "sites": [["Tl", "2a", 0, 0, 0], ["Cu", "4d", 0, 0.5, 0.25], ["Cu", "8g", 0, 0.5, 0.13], ["S", "4e", 0, 0, 0.1944], ["S", "4e", 0, 0, 0.4183]], "relaxed_in": "r²SCAN", "starting_structure": "a calculated one from the Materials Project"}, "values": {"mean_charges_e": {"Tl": 0.65, "Cu": 0.51, "S": -0.92}, "mean_basin_volumes_Å3": {"Tl": 28.1, "Cu": 12.3, "S": 20.3}}, "ground_state": {"method": "r²SCAN", "program": "our DFT code", "energy_above_hull_meV_per_atom": 23, "magnetic_order": "none"}, "notes_on_the_results": {"notes": ["The remaining notes are on the crystal's structure and ground state.", "The ground state's Fermi level lies about 0.4 eV below a gap of about 1.0 eV, with 1 hole between them for every 11 atoms."]}, "run_times": {"this_property": ["Our DFT code, r²SCAN single point with Bader charges (11 atoms, 484 k-points): 32 s on 4 vCPUs (AMD EPYC)."]}}